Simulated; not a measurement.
{"formula": "NH4CuWSe4", "space_group": "P1", "property": "spin–orbit splittings at the band edges", "method": {"name": "r²SCAN with spin–orbit coupling", "program": "dft", "known_error": "In our tests on 11 semiconductors with no atom heavier than tellurium, r²SCAN's split-off energies were typically 5% under the measured ones (in Carrier and Wei, arXiv:cond-mat/0403409), while its gaps are usually too narrow, and its spin splittings have had only one test against measurement (Sakano et al., arXiv:1205.3005)."}, "notes": ["The bands, and so the gap, were made self-consistent with spin–orbit coupling, with no atom moved.", "Coordinates of k are in the reciprocal axes of the conventional cell.", "The remaining notes are on the crystal's structure and ground state.", "r²SCAN+rVV10 puts Cu's and Ag's filled d levels too high, so such a compound's gap is typically 0.6 to 1.1 eV too narrow, and can close."], "structure": {"cell": {"a": 5.543, "b": 6.445, "c": 6.51, "alpha": 81.28, "beta": 64.89, "gamma": 64.72}, "sites": [["N", "1a", 0, 0, 0], ["H", "1a", 0.0264, 0.8452, 0.079], ["H", "1a", 0.0703, 0.0914, 0.061], ["H", "1a", 0.1193, 0.9682, 0.8269], ["H", "1a", 0.7841, 0.0942, 0.0322], ["Cu", "1a", 0.2478, 0.5054, 0.5001], ["W", "1a", 0.7472, 0.5057, 0.5009], ["Se", "1a", 0.1913, 0.4157, 0.18], ["Se", "1a", 0.3886, 0.8238, 0.4212], ["Se", "1a", 0.6247, 0.19, 0.5822], ["Se", "1a", 0.7836, 0.5964, 0.817]], "relaxed_in": "r²SCAN+rVV10", "starting_structure": "a calculated one from the Open Quantum Materials Database"}, "values": {"r²SCAN_gap_without_the_coupling_eV": 1.21, "r²SCAN_gap_with_the_coupling_eV": 1.17, "valence_top_at": "near k = (0.5, 0.42, −0.08)", "conduction_bottom_at": "near k = (0, 0.48, 0.48)", "valence_spin_splitting_meV": 66, "valence_spin_splitting_coefficient_α_eV_Å": 0.32, "conduction_spin_splitting_meV": 8, "conduction_spin_splitting_coefficient_α_eV_Å": 0.12}, "ground_state": {"method": "r²SCAN+rVV10", "program": "dft", "energy_above_hull_meV_per_atom": 0, "magnetic_order": "none"}, "notes_on_the_results": {"notes": ["Without the coupling, neither edge is a threefold level that lies clear of the other bands, so no split-off energy is given.", "Spins at the valence edge: the band's two branches lie 66 meV apart. The edge lies 0.129 Å⁻¹ from the zone-boundary point k = (0.5, 0.5, 0), where time reversal makes them meet, and 21 meV higher than the band there. Near that point they part by 2αk, with a linear coefficient α of 0.32 eV Å roughly along [2 −3 −2], 0.07 roughly along [2 1 −1], and next to nothing at right angles to both. The spins keep mostly to one axis, roughly along [3 3 1]. Their component along it makes up 95% of their squared length, with each direction of k weighted by its splitting squared. Rashba's pattern makes up 48% of the spins' squared length, with the same weights.", "Spins at the conduction edge: the band's two branches lie 7.5 meV apart. The edge lies 0.032 Å⁻¹ from the zone-boundary point k = (0, 0.5, −0.5), where time reversal makes them meet, and 1.7 meV lower than the band there. Near that point they part by 2αk, with a linear coefficient α of 0.12 eV Å roughly along [3 −2 −2], 0.09 roughly along [0 3 −2], and next to nothing at right angles to both. The spins turn the opposite way to k as k goes round the point, in Dresselhaus's pattern. Their component along any one axis makes up at most 65% of their squared length, with each direction of k weighted by its splitting squared. Rashba's pattern makes up 11% of the spins' squared length, with the same weights."]}, "run_times": {"this_property": ["r²SCAN single point (11 atoms, 4×4×4 k-mesh): 17 s on 4 vCPUs (AMD EPYC).", "r²SCAN single point (11 atoms, 252 k-points): 14 s on 16 vCPUs (AMD EPYC).", "r²SCAN single point with band energies (11 atoms, 4×4×4 k-mesh, bands at 203 k-points): 10 s on 16 vCPUs (AMD EPYC).", "r²SCAN single point with band energies, 2 runs (11 atoms, 4×4×4 k-mesh): 23 s (bands at 30 k-points) and 26 s (bands at 59 k-points) on 4 vCPUs (AMD EPYC).", "r²SCAN+SOC single point with band energies (11 atoms, 4×4×4 k-mesh, with a search for the band edges over many further k-points): 37 s on 16 vCPUs (AMD EPYC).", "Together these used 21 vCPU-minutes."]}}